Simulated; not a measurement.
{"formula": "La2Re3B7", "space_group": "Pcca", "property": "plasma frequency and Fermi velocity", "method": {"name": "r²SCAN", "program": "The DFT code and BoltzTraP2 26.3.1", "known_error": "In our tests on 28 metals, its plasma frequencies missed the measured ones by 13% in the median and were mostly too high, most of all in the magnets Fe and FeSn, at 1.7 and 2.6 times the measured."}, "notes": ["BoltzTraP2 interpolated the bands from 2982 irreducible k-points. The sums over the Fermi surface are at 300 K, without spin–orbit coupling. The plasma frequency is Drude's, unscreened. All electrons are taken to have one mean free path λ, which isn't calculated. Correlations that make electrons heavier are left out."], "values": {"plasma_frequency_eV": 1.42, "rms_fermi_velocity_1e5_m_per_s": 2.06, "resistivity_times_mean_free_path_1e-16_ohm_m2": 54.6, "lowest_plasma_frequency_eV": 1.29, "highest_plasma_frequency_eV": 1.51, "resistivity_times_mean_free_path_along_best_axis_1e-16_ohm_m2": 44.9, "resistivity_times_mean_free_path_along_worst_axis_1e-16_ohm_m2": 65.8}, "structure": {"cell": {"a": 7.678, "b": 6.785, "c": 11.658}, "sites": [["La", "8f", 0.1764, 0.2363, 0.1779], ["Re", "4d", 0.25, 0, 0.4321], ["Re", "8f", 0.0909, 0.3948, 0.9195], ["B", "4c", 0, 0.6328, 0.25], ["B", "8f", 0.0328, 0.1043, 0.5406], ["B", "8f", 0.0402, 0.1236, 0.8171], ["B", "8f", 0.1291, 0.3032, 0.4615]], "relaxed_in": "r²SCAN", "starting_structure": "a measured one from the Crystallography Open Database"}, "ground_state": {"method": "r²SCAN", "program": "dft", "energy_above_hull_meV_per_atom": 0, "magnetic_order": "none"}, "notes_on_the_results": {"notes": ["The plasma frequency is 1.51 eV along c, 1.44 along a and 1.29 along b, with a root mean square of 1.42. On their own k-mesh, these sums have 0.23 states per eV and atom at the Fermi level.", "The resistivity times λ is 44.9 × 10⁻¹⁶ Ω m² along c, 57.2 along a and 65.8 along b, with a harmonic mean of 54.6."]}, "run_times": {"this_property": ["r²SCAN single point with band energies, 16 runs (48 atoms, 90 k-points): from 30 s (bands at 30 k-points) to 4.2 min (bands at 320 k-points) on 16 vCPUs (AMD EPYC), summing to 40 min.", "BoltzTraP2, band interpolation and Boltzmann transport, 6 runs (48 atoms): from 3 s (10 bands, 72 irreducible k-points) to 49 s (10 bands, 2,982 irreducible k-points) on 4 vCPUs (AMD EPYC), summing to 75 s.", "Together these used 11 vCPU-hours."]}}